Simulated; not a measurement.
{"formula": "RbK2NaCl4", "space_group": "Cmcm", "property": "electric field gradients and quadrupole couplings", "method": {"name": "r²SCAN+rVV10", "program": "dft", "known_error": "In our tests on 74 crystals, 83 quadrupole couplings of various elements lay typically 10% from the measured ones, and within 25% four times in five, though small ones can be far off."}, "notes": ["The gradients are for atoms at rest. Vzz is the tensor's principal value of largest size. A coupling is the size of eQVzz/h, for the isotope's tabulated quadrupole moment Q (Stone, IAEA, INDC(NDS)-0833, 2021). A site's number counts its element's sites in the structure's order.", "The remaining notes are on the crystal's structure and ground state.", "The gap of a halide in r²SCAN+rVV10 is typically 25 to 35% too narrow, by our tests."], "caution": "Some of these results are doubtful; see the notes after them.", "values": {"sites": {"Rb": {"Vzz_1e21_V_per_m2": -1.84, "asymmetry": 0.24, "isotope": "87Rb", "quadrupole_coupling_size_MHz": 5.95, "highest_NQR_line_MHz": 3.0}, "K": {"Vzz_1e21_V_per_m2": 0.89, "asymmetry": 0.23, "isotope": "39K", "quadrupole_coupling_size_MHz": 1.3, "highest_NQR_line_MHz": 0.654}, "Na": {"Vzz_1e21_V_per_m2": 0.41, "asymmetry": 0.44, "isotope": "23Na", "quadrupole_coupling_size_MHz": 1.03, "highest_NQR_line_MHz": 0.532}, "Cl1": {"Vzz_1e21_V_per_m2": 0.74, "asymmetry": 0.24, "Vzz_axis": "at 80° to its shortest bond (to K)", "isotope": "35Cl", "quadrupole_coupling_size_MHz": 1.47, "highest_NQR_line_MHz": 0.742}, "Cl2": {"Vzz_1e21_V_per_m2": -1.47, "asymmetry": 0.95, "Vzz_axis": "along c", "isotope": "35Cl", "quadrupole_coupling_size_MHz": 2.91, "highest_NQR_line_MHz": 1.66}, "Cl3": {"Vzz_1e21_V_per_m2": -0.98, "asymmetry": 0.64, "Vzz_axis": "at 62° to its shortest bond (to Na)", "isotope": "35Cl", "quadrupole_coupling_size_MHz": 1.93, "highest_NQR_line_MHz": 1.03}}}, "structure": {"cell": {"a": 4.463, "b": 14.819, "c": 14.935}, "sites": [["Rb", "4c", 0, 0.1249, 0.25], ["K", "8f", 0, 0.3698, 0.0471], ["Na", "4c", 0, 0.8619, 0.25], ["Cl", "4a", 0, 0, 0], ["Cl", "4c", 0, 0.4555, 0.25], ["Cl", "8f", 0, 0.2599, 0.6239]], "relaxed_in": "r²SCAN+rVV10", "starting_structure": "a calculated one from the Alexandria database"}, "ground_state": {"method": "r²SCAN+rVV10", "program": "dft", "energy_above_hull_meV_per_atom": 60, "magnetic_order": "none"}, "notes_on_the_results": {"notes": ["By Löwdin's projections, Cl1's p orbital along the axis of Vzz holds 1.95 electrons, and the two across it 1.93 each on average; Cl2's p orbital along the axis of Vzz holds 1.95 electrons, and the two across it 1.92 each on average; Cl3's p orbital along the axis of Vzz holds 1.94 electrons, and the two across it 1.93 each on average. These counts move charge from anions to cations, so they compare only between sites with like neighbours, and to about 0.03 electron. In our tests an imbalance of under 0.2 electron followed the gradient poorly.", "Where the asymmetry is near 1, Vzz's sign and axis say little."]}, "run_times": {"this_property": ["r²SCAN+rVV10 single point with electric field gradients (16 atoms, 80 k-points): 16 s on 16 vCPUs (Intel Xeon).", "r²SCAN+rVV10 single point (16 atoms, 80 k-points): 21 s on 16 vCPUs (Intel Xeon).", "Together these used 9.9 vCPU-minutes."]}}